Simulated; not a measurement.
{"material": "amorphous Al₀.₇Mg₀.₃O₁.₃₅ on monolayer WSe₂", "family": "amorphous insulators on monolayer channels", "design": {"channel": "WSe2", "host": "Al", "guest": "Mg", "share": 0.3, "nitrogen": 0}, "what": "one periodic stack of amorphous Al₀.₇Mg₀.₃O₁.₃₅ and monolayer WSe₂, with two interfaces", "formula": "Al44Mg19W12H8O89Se24", "method": "A stack is periodic, with one perfect trigonal prismatic sheet of 12 formula units between the two faces of a film of the insulator. The film was melted and quenched alone by the learned potential PET-MAD, with every mass set to 25 u, and four hydrogens on each face, which extra anions balance (two H₂O in an oxide). Restraints kept it within 21 Å, the anions apart, and each hydrogen on an anion near its face. That potential, with D3's dispersion, laid the sheet on the film and set the stack's height. Then r²SCAN+rVV10 relaxed its atoms for up to about eight steps at Γ, and r²SCAN at one other k-point lined up the sheet and the film's middle by the potentials at their atoms. The insulator's edges are medians over 6 cells of the glass alone, which PET-MAD quenched and r²SCAN relaxed. They are from PBE0 with 1/ε∞ of exact exchange, in one snapshot of PET-MAD's zero-point and 300 K vibrations. The sheet is cut from the 2H crystal, as r²SCAN+rVV10 relaxes that. Its edges are the free sheet's in HSE06, each moved as spin–orbit coupling moves r²SCAN's. The code is our DFT code, but for the crystal, the spin–orbit shifts and the glass's ε∞, which are VASP's.", "check_against_measurements": {"summary": "This method failed its check, against 20 barriers for holes by photoemission on MoS₂ and WS₂ of one or more layers. A change of insulator was 1.31 eV off (root mean square), where 0.5 was allowed and predicting no change gives 1.28. The values were 1.0 eV off, and the worst, one each of TiO₂ and ZnO, 2.5 eV. Three changes of channel on silica were 0.95 eV off, against 0.57. Six conduction edges by internal photoemission were from 0.4 eV too low to 1.4 eV too high. These figures are from before hydrogen was tethered to the anions in the melt. The channel's gap, which the barrier for electrons subtracts, is unchecked, as are the density, the permittivity and the bonds.", "properties": {}}, "caveats": ["The barriers rest on the dipoles of the film's faces, which the potential and the assumed amount of hydrogen set, and the standard errors leave that out. The potential feels no long-range field, and nothing keeps a film unpolarised. So a stack's barriers are for the film's middle, between faces whose own can differ by 2 eV. An insulator that is grown on a sheet may meet it quite differently, and its screening of the sheet's gap isn't included.", "A stack has a gap if r²SCAN gives it over 0.3 eV at its one k-point. The others are averaged in, and the mean is unsound if they are the majority.", "By our own rule, a cell is partly crystallised if its cations' strongest Bragg peak is over half a perfect crystal's. Glassy ones have 0.15 to 0.4 of it, and some lie between.", "The hybrid's gaps of these glasses can miss those of real films by about 2 eV either way. Silica's is 9.9 eV against a measured 8.9 (Afanas'ev and Stesmans, 2000).", "The quick quench leaves defects in some films, such as molecules of water, or silicon with under four anions."], "this_stack": {"electron_barrier_ev": 1.452, "hole_barrier_ev": 3.742, "r2scan_gap_at_one_k_point_ev": 2.271}, "mean_of_all_stacks": {"electron_barrier_ev": 1.828, "hole_barrier_ev": 3.365, "percent_with_a_gap": 100.0}, "partly_crystallised": false, "strongest_bragg_peak_of_the_cations": 0.216, "closest_pair_across_without_hydrogen": {"atoms": "Se–O", "angstrom": 2.89}, "hydrogens_on_no_anion": 0, "oxygens_with_two_or_more_hydrogens": 0, "quench_ps": 14.1, "structure_from_learned_potential": {"lattice_angstrom": [[11.424, 0.0, 0.0], [-5.712, 9.894, 0.0], [0.0, 0.0, 26.628]], "sites_fractional": [["W", 0.1745, 0.6691, 0.06], ["Se", 0.8422, 0.3381, 0.9983], ["Se", 0.8415, 0.3359, 0.1225], ["W", 0.3409, 0.0028, 0.0598], ["Se", 0.0077, 0.6681, 0.9974], ["Se", 0.0085, 0.6698, 0.1226], ["W", 0.1758, 0.1696, 0.0599], ["Se", 0.8416, 0.8357, 0.9971], ["Se", 0.8414, 0.8351, 0.121], ["W", 0.3416, 0.5029, 0.0598], ["Se", 0.0098, 0.1701, 0.9977], ["Se", 0.0083, 0.1691, 0.1217], ["W", 0.5069, 0.8352, 0.0593], ["Se", 0.1749, 0.5027, 0.9973], ["Se", 0.175, 0.5027, 0.1225], ["W", 0.508, 0.3366, 0.0601], ["Se", 0.1747, 0.0027, 0.9971], ["Se", 0.1744, 0.0025, 0.1223], ["W", 0.6738, 0.6681, 0.0595], ["Se", 0.3417, 0.3364, 0.9974], ["Se", 0.3412, 0.3365, 0.1226], ["W", 0.8425, 0.003, 0.0593], ["Se", 0.5077, 0.6691, 0.997], ["Se", 0.5083, 0.6701, 0.122], ["W", 0.6742, 0.1707, 0.0597], ["Se", 0.3406, 0.8358, 0.9972], ["Se", 0.3416, 0.8364, 0.1221], ["W", 0.8409, 0.5036, 0.0605], ["Se", 0.5079, 0.1699, 0.9974], ["Se", 0.5077, 0.1695, 0.1223], ["W", 0.0089, 0.8356, 0.0596], ["Se", 0.675, 0.5021, 0.9973], ["Se", 0.6739, 0.503, 0.1229], ["W", 0.0091, 0.3368, 0.0599], ["Se", 0.675, 0.0033, 0.9976], ["Se", 0.6747, 0.0031, 0.1208], ["O", 0.509, 0.1828, 0.4573], ["O", 0.9638, 0.9071, 0.4995], ["Mg", 0.8081, 0.5072, 0.3278], ["Mg", 0.8882, 0.2645, 0.4685], ["Al", 0.9046, 0.7339, 0.8198], ["O", 0.7535, 0.9475, 0.7272], ["O", 0.9053, 0.8893, 0.8027], ["Al", 0.3631, 0.1021, 0.3269], ["O", 0.6836, 0.4784, 0.2729], ["Al", 0.2916, 0.5731, 0.6803], ["Al", 0.6583, 0.4314, 0.7984], ["Mg", 0.0752, 0.6492, 0.4326], ["O", 0.8857, 0.5443, 0.6897], ["O", 0.6277, 0.2861, 0.6764], ["Al", 0.9426, 0.1385, 0.3841], ["O", 0.6813, 0.2997, 0.7756], ["Al", 0.323, 0.3792, 0.6198], ["O", 0.9552, 0.635, 0.4904], ["O", 0.1594, 0.0564, 0.6251], ["O", 0.1051, 0.2908, 0.2489], ["O", 0.9388, 0.3765, 0.5301], ["O", 0.702, 0.608, 0.5398], ["Al", 0.0631, 0.054, 0.8047], ["O", 0.7025, 0.1505, 0.5074], ["Al", 0.9182, 0.2021, 0.8482], ["O", 0.8595, 0.7767, 0.7011], ["O", 0.5721, 0.7407, 0.4003], ["Al", 0.6152, 0.974, 0.4879], ["O", 0.8672, 0.1973, 0.909], ["O", 0.1619, 0.5956, 0.6497], ["O", 0.5124, 0.1008, 0.3169], ["O", 0.2881, 0.9221, 0.4843], ["Al", 0.9891, 0.5218, 0.6425], ["Al", 0.8627, 0.908, 0.3318], ["O", 0.3367, 0.6077, 0.4349], ["O", 0.8939, 0.3964, 0.3194], ["O", 0.9495, 0.3533, 0.627], ["O", 0.1411, 0.278, 0.6208], ["O", 0.3478, 0.5438, 0.6203], ["O", 0.2959, 0.865, 0.7573], ["Al", 0.3603, 0.7514, 0.7693], ["O", 0.151, 0.4057, 0.7111], ["Al", 0.6047, 0.2375, 0.5135], ["Al", 0.7578, 0.0791, 0.6843], ["Mg", 0.7007, 0.214, 0.3372], ["Mg", 0.5183, 0.4038, 0.3126], ["O", 0.9205, 0.8754, 0.6047], ["Mg", 0.7878, 0.8303, 0.5449], ["O", 0.993, 0.167, 0.4494], ["Mg", 0.7379, 0.7398, 0.6425], ["Mg", 0.2738, 0.6509, 0.5886], ["O", 0.7743, 0.6944, 0.4391], ["O", 0.4458, 0.1036, 0.5575], ["Mg", 0.419, 0.912, 0.2946], ["O", 0.0488, 0.1772, 0.8346], ["Mg", 0.289, 0.1279, 0.5679], ["O", 0.6621, 0.0709, 0.6246], ["O", 0.3167, 0.3465, 0.7828], ["O", 0.0608, 0.3062, 0.3514], ["Al", 0.7247, 0.8224, 0.433], ["Mg", 0.0675, 0.3255, 0.5619], ["O", 0.0143, 0.7376, 0.7724], ["O", 0.3715, 0.7475, 0.7009], ["O", 0.5078, 0.3313, 0.8399], ["O", 0.6611, 0.3284, 0.5723], ["O", 0.4899, 0.5516, 0.3321], ["O", 0.6519, 0.8212, 0.6023], ["Mg", 0.5364, 0.1542, 0.6239], ["Al", 0.256, 0.4575, 0.7659], ["O", 0.5398, 0.9121, 0.2398], ["O", 0.8249, 0.9525, 0.3923], ["Al", 0.5693, 0.3434, 0.4258], ["Al", 0.4066, 0.7677, 0.4018], ["O", 0.877, 0.766, 0.3373], ["O", 0.438, 0.7815, 0.3351], ["O", 0.621, 0.0691, 0.7296], ["Mg", 0.1819, 0.8737, 0.8073], ["O", 0.8725, 0.2409, 0.7142], ["Al", 0.7126, 0.9803, 0.2601], ["O", 0.0025, 0.0694, 0.331], ["Al", 0.4064, 0.0164, 0.438], ["Al", 0.0246, 0.0833, 0.4968], ["Al", 0.6511, 0.9676, 0.7748], ["Mg", 0.1656, 0.2334, 0.3086], ["Al", 0.4352, 0.4075, 0.7265], ["O", 0.1799, 0.6148, 0.5229], ["O", 0.7747, 0.1273, 0.2932], ["O", 0.8333, 0.2247, 0.397], ["O", 0.7095, 0.8919, 0.4891], ["O", 0.6891, 0.4084, 0.4768], ["Al", 0.7818, 0.586, 0.4873], ["Al", 0.3491, 0.9217, 0.5484], ["O", 0.3394, 0.2364, 0.3118], ["Mg", 0.2548, 0.115, 0.6941], ["Al", 0.6121, 0.4595, 0.5778], ["O", 0.6106, 0.4723, 0.7394], ["Al", 0.0106, 0.0733, 0.6118], ["O", 0.0723, 0.8462, 0.4207], ["Mg", 0.4476, 0.5382, 0.4044], ["O", 0.0693, 0.0504, 0.7365], ["Al", 0.0183, 0.2843, 0.6728], ["O", 0.9435, 0.3541, 0.8137], ["O", 0.2087, 0.3903, 0.51], ["O", 0.9712, 0.6068, 0.5918], ["O", 0.9696, 0.1208, 0.5531], ["O", 0.3189, 0.048, 0.3917], ["Al", 0.9733, 0.388, 0.3754], ["O", 0.771, 0.11, 0.8099], ["Al", 0.5557, 0.7252, 0.3315], ["Al", 0.9762, 0.7191, 0.7099], ["O", 0.5141, 0.8347, 0.7993], ["O", 0.9253, 0.5877, 0.3863], ["O", 0.9157, 0.101, 0.657], ["Al", 0.003, 0.5548, 0.5351], ["Al", 0.5563, 0.8999, 0.5987], ["Mg", 0.3273, 0.3218, 0.4946], ["Al", 0.0738, 0.8703, 0.6131], ["O", 0.0541, 0.464, 0.4344], ["Al", 0.2, 0.5128, 0.4743], ["O", 0.1216, 0.8175, 0.67], ["Mg", 0.9515, 0.2811, 0.283], ["O", 0.1732, 0.8929, 0.5595], ["O", 0.6565, 0.5361, 0.6376], ["O", 0.4179, 0.3513, 0.5689], ["Al", 0.9083, 0.7284, 0.3961], ["O", 0.4514, 0.3946, 0.4392], ["O", 0.1991, 0.1169, 0.5024], ["Al", 0.1257, 0.918, 0.4907], ["O", 0.4002, 0.5414, 0.7231], ["O", 0.2168, 0.0633, 0.8236], ["Al", 0.8046, 0.2535, 0.7708], ["O", 0.2476, 0.9239, 0.3098], ["Mg", 0.7964, 0.2512, 0.5796], ["Al", 0.8927, 0.9207, 0.7355], ["Al", 0.3495, 0.2217, 0.8069], ["O", 0.3967, 0.0458, 0.6777], ["O", 0.7031, 0.8478, 0.2997], ["Al", 0.3069, 0.8617, 0.6862], ["O", 0.8348, 0.0069, 0.2161], ["Al", 0.536, 0.1663, 0.7249], ["O", 0.2504, 0.7723, 0.3984], ["O", 0.4123, 0.1993, 0.7511], ["O", 0.4959, 0.8977, 0.5357], ["O", 0.0418, 0.7952, 0.8638], ["O", 0.6313, 0.3653, 0.3651], ["Al", 0.7009, 0.459, 0.6855], ["O", 0.3646, 0.3123, 0.6719], ["O", 0.3714, 0.8487, 0.611], ["O", 0.5078, 0.9369, 0.4338], ["Al", 0.1988, 0.8803, 0.3727], ["O", 0.7645, 0.5785, 0.8283], ["O", 0.245, 0.5881, 0.7928], ["H", 0.7028, 0.53, 0.2427], ["H", 0.0887, 0.241, 0.2181], ["H", 0.8331, 0.9331, 0.1983], ["H", 0.5268, 0.9208, 0.2046], ["H", 0.7753, 0.1773, 0.9117], ["H", 0.0256, 0.4402, 0.8088], ["H", 0.5089, 0.38, 0.8695], ["H", 0.0429, 0.8251, 0.8975]]}, "structure_after_r2scan": {"lattice_angstrom": [[11.424, 0.0, 0.0], [-5.712, 9.894, 0.0], [0.0, 0.0, 26.628]], "sites_fractional": [["W", 0.1825, 0.6706, 0.0568], ["Se", 0.8504, 0.3409, 0.995], ["Se", 0.8495, 0.3376, 0.1198], ["W", 0.3497, 0.0049, 0.0566], ["Se", 0.0158, 0.6702, 0.9942], ["Se", 0.0169, 0.6721, 0.1198], ["W", 0.183, 0.1713, 0.0569], ["Se", 0.8498, 0.8379, 0.9937], ["Se", 0.8499, 0.8374, 0.1182], ["W", 0.3496, 0.5049, 0.0567], ["Se", 0.0177, 0.1719, 0.994], ["Se", 0.0161, 0.1708, 0.1195], ["W", 0.5157, 0.8375, 0.0564], ["Se", 0.1826, 0.5042, 0.9939], ["Se", 0.1831, 0.5043, 0.1196], ["W", 0.5163, 0.3379, 0.0569], ["Se", 0.1832, 0.005, 0.9938], ["Se", 0.183, 0.0044, 0.1194], ["W", 0.682, 0.6706, 0.0564], ["Se", 0.3496, 0.338, 0.9941], ["Se", 0.3496, 0.3382, 0.1196], ["W", 0.8503, 0.0055, 0.0563], ["Se", 0.5157, 0.671, 0.9936], ["Se", 0.5163, 0.6716, 0.1194], ["W", 0.6826, 0.1718, 0.0565], ["Se", 0.3489, 0.8375, 0.9939], ["Se", 0.3495, 0.838, 0.1193], ["W", 0.8494, 0.5056, 0.0575], ["Se", 0.5161, 0.1716, 0.9938], ["Se", 0.5162, 0.1711, 0.1195], ["W", 0.0171, 0.8377, 0.0565], ["Se", 0.683, 0.5042, 0.9941], ["Se", 0.682, 0.505, 0.1198], ["W", 0.0166, 0.3377, 0.0568], ["Se", 0.6822, 0.004, 0.994], ["Se", 0.6829, 0.0051, 0.1185], ["O", 0.5062, 0.1817, 0.4579], ["O", 0.9618, 0.9066, 0.5005], ["Mg", 0.8072, 0.5061, 0.3288], ["Mg", 0.8854, 0.2628, 0.4689], ["Al", 0.9039, 0.7335, 0.8211], ["O", 0.7511, 0.947, 0.7283], ["O", 0.9039, 0.8889, 0.8039], ["Al", 0.3623, 0.1014, 0.327], ["O", 0.6831, 0.4773, 0.2736], ["Al", 0.2903, 0.5735, 0.6814], ["Al", 0.6568, 0.4314, 0.7997], ["Mg", 0.0741, 0.6493, 0.4332], ["O", 0.8835, 0.5439, 0.6907], ["O", 0.6258, 0.2862, 0.6775], ["Al", 0.9424, 0.1378, 0.3847], ["O", 0.6795, 0.2999, 0.7768], ["Al", 0.3206, 0.3788, 0.6209], ["O", 0.9517, 0.6331, 0.4908], ["O", 0.1574, 0.0567, 0.626], ["O", 0.1076, 0.2945, 0.2499], ["O", 0.9367, 0.3748, 0.5304], ["O", 0.6998, 0.6083, 0.5409], ["Al", 0.0615, 0.0536, 0.8056], ["O", 0.6989, 0.1492, 0.5085], ["Al", 0.916, 0.2014, 0.8486], ["O", 0.8565, 0.7755, 0.7022], ["O", 0.5704, 0.7411, 0.4006], ["Al", 0.6119, 0.9727, 0.4889], ["O", 0.8638, 0.1916, 0.9097], ["O", 0.16, 0.5971, 0.6516], ["O", 0.5115, 0.1007, 0.3168], ["O", 0.2859, 0.9221, 0.485], ["Al", 0.9871, 0.521, 0.6435], ["Al", 0.8609, 0.9081, 0.3324], ["O", 0.3347, 0.6077, 0.4354], ["O", 0.8924, 0.3949, 0.3201], ["O", 0.9487, 0.3532, 0.6274], ["O", 0.1389, 0.2766, 0.6215], ["O", 0.3442, 0.5426, 0.6213], ["O", 0.2938, 0.8642, 0.7573], ["Al", 0.3597, 0.7525, 0.7694], ["O", 0.1492, 0.4045, 0.7118], ["Al", 0.6005, 0.236, 0.5145], ["Al", 0.7556, 0.0792, 0.6852], ["Mg", 0.7001, 0.2115, 0.3367], ["Mg", 0.5176, 0.4042, 0.3134], ["O", 0.9181, 0.8758, 0.6059], ["Mg", 0.7853, 0.8302, 0.5459], ["O", 0.9917, 0.1661, 0.4499], ["Mg", 0.735, 0.7396, 0.6435], ["Mg", 0.2708, 0.6507, 0.5896], ["O", 0.7719, 0.6937, 0.4398], ["O", 0.4439, 0.1036, 0.558], ["Mg", 0.4173, 0.9113, 0.2945], ["O", 0.0469, 0.177, 0.8352], ["Mg", 0.2865, 0.1269, 0.5684], ["O", 0.6598, 0.0708, 0.6258], ["O", 0.3148, 0.3457, 0.7836], ["O", 0.0599, 0.3053, 0.3522], ["Al", 0.7226, 0.8221, 0.4337], ["Mg", 0.0658, 0.3251, 0.5627], ["O", 0.0123, 0.7374, 0.7732], ["O", 0.3732, 0.749, 0.7012], ["O", 0.5063, 0.3312, 0.8411], ["O", 0.6583, 0.3282, 0.5733], ["O", 0.4881, 0.5516, 0.3324], ["O", 0.6489, 0.821, 0.6035], ["Mg", 0.535, 0.1564, 0.6246], ["Al", 0.2537, 0.4564, 0.7666], ["O", 0.5379, 0.9121, 0.2397], ["O", 0.8233, 0.9522, 0.393], ["Al", 0.5665, 0.3425, 0.4267], ["Al", 0.4044, 0.7675, 0.4022], ["O", 0.8761, 0.767, 0.3381], ["O", 0.4359, 0.7811, 0.3355], ["O", 0.6188, 0.0691, 0.7306], ["Mg", 0.1805, 0.8737, 0.8076], ["O", 0.8702, 0.2414, 0.7149], ["Al", 0.7108, 0.9784, 0.259], ["O", 0.0012, 0.0693, 0.3312], ["Al", 0.4034, 0.0153, 0.4383], ["Al", 0.0223, 0.0823, 0.4974], ["Al", 0.649, 0.9678, 0.7757], ["Mg", 0.1657, 0.2338, 0.3093], ["Al", 0.4334, 0.4066, 0.7276], ["O", 0.1767, 0.6143, 0.5234], ["O", 0.7744, 0.1265, 0.2916], ["O", 0.8319, 0.2228, 0.3972], ["O", 0.7062, 0.8906, 0.4899], ["O", 0.6852, 0.4079, 0.478], ["Al", 0.7788, 0.5856, 0.4882], ["Al", 0.3461, 0.9214, 0.5491], ["O", 0.3391, 0.2359, 0.3119], ["Mg", 0.2528, 0.1142, 0.6949], ["Al", 0.6096, 0.4596, 0.5788], ["O", 0.6089, 0.4723, 0.7406], ["Al", 0.009, 0.0741, 0.6129], ["O", 0.0709, 0.8474, 0.4214], ["Mg", 0.4458, 0.5381, 0.4048], ["O", 0.067, 0.0488, 0.7375], ["Al", 0.0161, 0.2839, 0.6736], ["O", 0.9409, 0.3536, 0.8149], ["O", 0.2071, 0.3908, 0.5108], ["O", 0.9676, 0.6033, 0.5924], ["O", 0.9679, 0.1204, 0.5538], ["O", 0.3171, 0.0472, 0.3916], ["Al", 0.9719, 0.386, 0.376], ["O", 0.769, 0.1104, 0.8105], ["Al", 0.5539, 0.7253, 0.3318], ["Al", 0.9742, 0.7189, 0.7106], ["O", 0.5115, 0.8361, 0.8007], ["O", 0.926, 0.59, 0.3864], ["O", 0.9134, 0.101, 0.6579], ["Al", 0.9993, 0.5529, 0.5355], ["Al", 0.5533, 0.8999, 0.6001], ["Mg", 0.3251, 0.3219, 0.4953], ["Al", 0.0717, 0.8716, 0.6141], ["O", 0.0522, 0.4632, 0.4348], ["Al", 0.1981, 0.5126, 0.4749], ["O", 0.1192, 0.818, 0.6707], ["Mg", 0.9515, 0.2808, 0.2833], ["O", 0.1708, 0.8935, 0.5604], ["O", 0.6543, 0.5355, 0.6387], ["O", 0.4164, 0.3515, 0.57], ["Al", 0.907, 0.729, 0.3969], ["O", 0.4484, 0.3938, 0.4396], ["O", 0.197, 0.1168, 0.503], ["Al", 0.1235, 0.9177, 0.4916], ["O", 0.3984, 0.5406, 0.7239], ["O", 0.2152, 0.0631, 0.8245], ["Al", 0.8026, 0.2541, 0.7716], ["O", 0.246, 0.9239, 0.3097], ["Mg", 0.7942, 0.251, 0.58], ["Al", 0.8901, 0.9196, 0.7366], ["Al", 0.3482, 0.2216, 0.8081], ["O", 0.395, 0.0458, 0.6783], ["O", 0.7018, 0.8482, 0.3], ["Al", 0.3056, 0.8611, 0.686], ["O", 0.8265, 0.9974, 0.2131], ["Al", 0.5333, 0.1654, 0.7255], ["O", 0.2485, 0.7727, 0.3986], ["O", 0.411, 0.1998, 0.752], ["O", 0.4932, 0.8977, 0.537], ["O", 0.0419, 0.7946, 0.8646], ["O", 0.6294, 0.3658, 0.366], ["Al", 0.699, 0.459, 0.6867], ["O", 0.3624, 0.3122, 0.673], ["O", 0.3679, 0.8493, 0.6123], ["O", 0.5049, 0.9358, 0.4347], ["Al", 0.1958, 0.8794, 0.3725], ["O", 0.7646, 0.5777, 0.8296], ["O", 0.2447, 0.589, 0.7927], ["H", 0.7031, 0.5278, 0.243], ["H", 0.101, 0.2563, 0.2173], ["H", 0.8352, 0.9213, 0.2032], ["H", 0.5231, 0.9172, 0.2044], ["H", 0.7722, 0.1731, 0.9117], ["H", 0.0208, 0.4419, 0.8111], ["H", 0.5081, 0.3773, 0.8716], ["H", 0.045, 0.8251, 0.8984]]}, "definitions": "The barrier for holes is the channel's valence edge less the insulator's, and that for electrons is the insulator's conduction edge less the channel's. By our own rule, the glass's valence edge passes over one filled level for every 20 anions, which in oxides usually puts it 0.2 to 0.7 eV under the highest, and with nitrogen can put it further. Its conduction edge passes over up to as many empty levels that are spread over fewer than ten atoms.", "run_times": ["r²SCAN and HSE06 on the channel in our DFT code, 2 runs (3 to 12 atoms): 24 to 45 s each on 16 vCPUs (AMD EPYC, Intel Xeon).", "melt, quench and vibrations of the glass with PET-MAD, 6 runs (127 atoms): 1,155 to 2,069 s each on 4 vCPUs (AMD EPYC, Intel Xeon).", "r²SCAN relaxation of the glass in our DFT code, 6 runs (127 atoms): 81 to 301 s each on 16 vCPUs (AMD EPYC, Intel Xeon).", "levels of the glass in our DFT code, once with HSE06 and twice with dielectric-dependent PBE0, 6 runs (127 atoms): 262 to 543 s each on 16 vCPUs (Intel Xeon).", "melt and quench of the film with PET-MAD, 16 runs (160 atoms): 1,743 to 3,403 s each on 4 vCPUs (AMD EPYC, Intel Xeon).", "relaxation of the sheet on the film with PET-MAD and D3, 16 runs (196 atoms): 512 to 1,258 s each on 4 vCPUs (AMD EPYC).", "r²SCAN+rVV10 relaxation of the stack in our DFT code, 16 runs (196 atoms): 67 to 188 s each on 16 vCPUs (AMD EPYC, Intel Xeon)."]}